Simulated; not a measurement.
{"formula": "In14GaBi", "space_group": "P4/mmm", "property": "electric field gradients and quadrupole couplings", "method": {"name": "r²SCAN", "program": "dft", "known_error": "In our tests on 74 crystals, 83 quadrupole couplings of various elements lay typically 10% from the measured ones, and within 25% four times in five, though small ones can be far off."}, "notes": ["The gradients are for atoms at rest. Vzz is the tensor's principal value of largest size. A coupling is the size of eQVzz/h, for the isotope's tabulated quadrupole moment Q (Stone, IAEA, INDC(NDS)-0833, 2021, and for Bi arXiv:2503.19488). A site's number counts its element's sites in the structure's order. The gradients are calculated with harder PAW data than usual, which can change the gradients at elements other than Bi by about a tenth.", "Spin–orbit coupling is left out, which can move the gradients at and beside In and Bi. In our tests it moved some heavy elements' by next to nothing, and Bi's in Bi₂Se₃ by over half."], "caution": "Some of these results are doubtful; see the notes after them.", "values": {"sites": {"In1": {"Vzz_1e21_V_per_m2": -2.87, "asymmetry": 0.0, "isotope": "115In", "quadrupole_coupling_size_MHz": 53.6, "highest_NQR_line_MHz": 8.93}, "In2": {"Vzz_1e21_V_per_m2": null}, "In3": {"Vzz_1e21_V_per_m2": -2.69, "asymmetry": 0.65, "isotope": "115In", "quadrupole_coupling_size_MHz": 50.2, "highest_NQR_line_MHz": 8.07}, "In4": {"Vzz_1e21_V_per_m2": null}, "In5": {"Vzz_1e21_V_per_m2": -1.85, "asymmetry": 0.1, "isotope": "115In", "quadrupole_coupling_size_MHz": 34.5, "highest_NQR_line_MHz": 5.75}, "Ga": {"Vzz_1e21_V_per_m2": null}, "Bi": {"Vzz_1e21_V_per_m2": -8.72, "asymmetry": 0.0, "Vzz_axis": "along c", "isotope": "209Bi", "quadrupole_coupling_size_MHz": 88.9, "highest_NQR_line_MHz": 14.8}}}, "structure": {"cell": {"a": 6.884, "c": 8.9}, "sites": [["In", "1a", 0, 0, 0], ["In", "1c", 0.5, 0.5, 0], ["In", "2e", 0, 0.5, 0.5], ["In", "2f", 0, 0.5, 0], ["In", "8r", 0.2428, 0.2428, 0.2516], ["Ga", "1b", 0, 0, 0.5], ["Bi", "1d", 0.5, 0.5, 0.5]], "relaxed_in": "r²SCAN", "starting_structure": "a calculated one from the Alexandria database"}, "ground_state": {"method": "r²SCAN", "program": "dft", "energy_above_hull_meV_per_atom": 44, "magnetic_order": "none"}, "notes_on_the_results": {"notes": ["In 10²¹ V/m², Vzz comes out as −1.3 (asymmetry 0.00) at In2, −0.89 (asymmetry 0.06) at In4 and −1.13 (asymmetry 0.00) at Ga. That isn't given as a value, since it changes much with the k-points.", "At Bi, a coarser mesh of k-points changes the gradient by 7%.", "By Löwdin's projections, Bi's p orbital along the axis of Vzz holds 1.01 electrons, and the two across it 0.98 each on average. These counts move charge from anions to cations, so they compare only between sites with like neighbours, and to about 0.03 electron. In our tests an imbalance of under 0.2 electron followed the gradient poorly.", "At In1, In3 and In5, a coarser mesh of k-points may change the gradient by up to a quarter, or by 0.04 × 10²¹ V/m² where it is small."]}, "run_times": {"this_property": ["r²SCAN single point with electric field gradients (16 atoms, 490 k-points, 800 eV cutoff): 52 s on 16 vCPUs (AMD EPYC).", "r²SCAN single point with electric field gradients (16 atoms, 200 k-points, 800 eV cutoff): 2.4 min on 4 vCPUs (Intel Xeon).", "r²SCAN single point (16 atoms, 490 k-points): 32 s on 16 vCPUs (Intel Xeon).", "Together these used 32 vCPU-minutes."]}}